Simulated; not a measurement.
{"formula": "PrAlO3", "space_group": "R-3c", "property": "the elastic constants, and the bulk, shear and Young's moduli, in a hybrid", "method": {"name": "small strains in a hybrid, starting from the crystal as relaxed in r²SCANh", "program": "dft", "run_in": "r²SCANh", "as_run": ["The DFT code strained the relaxed crystal in r²SCANh. Its stresses are corrected for a coarse k-mesh by runs of r²SCAN."], "in_general": "The crystal is strained slightly along each independent direction, in the hybrid that relaxed it and its own magnetic order. Each cell's atoms are relaxed on a coarse k-mesh, and r²SCAN's change of stress on a fine one corrects for that, except in a magnetic or correlated insulator, or where a strain nearly closes r²SCAN's gap. The moduli are Hill's means at 0 K. The DFT code relaxes the crystal and each strained cell's atoms, and gives the stresses. Our own scripts combine them and fit the constants.", "caveats": ["Our PAW files hold the 4f electrons of Pr in the core, as those of a trivalent ion, so its 4f moments and levels are left out unless a method treats that shell by name."]}, "notes": ["The DFT code strained the relaxed crystal in r²SCANh. Its stresses are corrected for a coarse k-mesh by runs of r²SCAN."], "structure": {"cell": {"a": 5.341, "c": 12.967}, "sites": [["Pr", "6a", 0, 0, 0.25], ["Al", "6b", 0, 0, 0], ["O", "18e", 0.459, 0, 0.25]], "relaxed_in": "r²SCANh", "starting_structure": "a calculated one from the Materials Project"}, "values": {"bulk_modulus_in_GPa": 210, "shear_modulus_in_GPa": 127, "Young's_modulus_in_GPa": 317}, "notes_on_the_results": {"notes": ["Elastic constants in GPa (atoms relaxed under strains of about 1%, x along a and y in the plane of a and b): C₁₁ = 380, C₁₂ = 144, C₁₃ = 101, C₃₃ = 442, C₄₄ = 132, C₁₄ = 39.2.", "A polycrystal, by Hill's mean: bulk modulus 210 GPa, shear modulus 127 GPa, Young's modulus 317 GPa, Poisson's ratio 0.25.", "Held at the hybrid's lattice and not its own, and with its atoms relaxed, r²SCAN gives a bulk modulus of 211 GPa and a shear modulus of 125 GPa."]}, "run_times": {"this_calculation": ["r²SCAN relaxation in a fixed cell for the elastic constants (10 atoms, 6×6×6 k-mesh, 3 steps): 11 s on 4 vCPUs (AMD EPYC).", "r²SCAN relaxation in a fixed cell for the elastic constants, 4 runs (10 atoms, 6×6×6 k-mesh, 7 steps): 11 to 23 s each on 16 vCPUs, summing to 69 s.", "r²SCANh relaxation in a fixed cell for the elastic constants, 4 runs (10 atoms, 3×3×3 k-mesh): from 33 s (5 steps) to 49 s (4 steps) on 16 vCPUs, summing to 2.7 min.", "r²SCAN single point for the elastic constants, 8 runs (10 atoms): from 2 s (3×3×3 k-mesh) to 9 s (6×6×6 k-mesh) on 4 vCPUs, summing to 34 s.", "Together these used 64 vCPU-minutes."]}}